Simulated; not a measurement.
{"formula": "MgRu2Al3", "space_group": "P4/mmm", "property": "Mössbauer parameters", "of": {"nucleus": "99Ru"}, "method": {"name": "r²SCAN", "program": "dft", "known_error": "In our tests its isomer shifts missed 11 measured ones by 0.06 mm/s on average, of a range of 1.9."}, "notes": ["The parameters are for atoms at rest. Velocities are for the γ ray of 89.4 keV. The coupling is eQVzz, for the excited level's tabulated quadrupole moment Q of +231 mb (Stone, IAEA, INDC(NDS)-0833, 2021).", "The isomer shift is against Ru metal, from the density at the nucleus by a straight line that is fitted to the measured shifts of 11 sites. Four of those are complex ions, which we calculated in salts of our own choice. We haven't compared this nucleus's calculated couplings with measured ones."], "values": {"sites": {"Ru": {"isomer_shift_mm_per_s": -0.43, "quadrupole_coupling_mm_per_s": 0.02, "Vzz_1e21_V_per_m2": 0.3, "asymmetry": 0, "Vzz_axis": "along c"}}}, "structure": {"cell": {"a": 3.077, "c": 9.318}, "sites": [["Mg", "1a", 0, 0, 0], ["Ru", "2g", 0, 0, 0.3377], ["Al", "1d", 0.5, 0.5, 0.5], ["Al", "2h", 0.5, 0.5, 0.2048]], "relaxed_in": "r²SCAN", "starting_structure": "a calculated one from the Alexandria database"}, "ground_state": {"method": "r²SCAN", "program": "dft", "energy_above_hull_meV_per_atom": 70, "magnetic_order": "none"}, "notes_on_the_results": {"notes": ["By Löwdin's projections, Ru's d orbitals hold 7.71 electrons, and dxy + dx²−y² − (dxz + dyz)/2 − dz² is −0.11, with z along the axis of Vzz. These counts move charge from anions to cations, so they compare only between sites with like neighbours, and to about 0.03 electron. A positive imbalance makes Vzz more positive, but uneven p orbitals, which aren't counted, often outweigh it."]}, "run_times": {"this_property": ["r²SCAN single point with electric field gradients (6 atoms, 4,332 k-points): 6 s on 16 vCPUs (AMD EPYC).", "r²SCAN single point with electric field gradients (6 atoms, 2,250 k-points): 14 s on 4 vCPUs (AMD EPYC).", "r²SCAN single point (6 atoms, 972 k-points): 9 s on 4 vCPUs (AMD EPYC).", "Together these used 3.1 vCPU-minutes."]}}